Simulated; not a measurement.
{"formula": "MgGeO3", "space_group": "C2/c", "property": "point defect", "of": {"defect": "Sb on Ge's site"}, "method": {"name": "HSE06 supercell at one k-point, with the atoms held where r²SCAN left them after a search in PBEsol, and corrected for its size", "program": "VASP 6.6.1, with our DFT code for the band gap and the permittivities, and pydefect 0.10.1 for the correction", "known_error": "Twenty donors' levels were 0.13 eV from measured ones on average, but the eight deeper than 0.1 eV were 0.3 off and the worst 1.2."}, "notes": ["Charges from +1 to −1 were calculated, in a supercell of 80 atoms whose images lie 10.0 Å apart. There, at one mean-value k-point, away from Γ, VASP relaxed nine defect structures with PBEsol, and then, with r²SCAN, the best at each charge that the defect held. A relaxation stops, often at its first step in the second functional, once it is predicted to gain under 4 meV more in the first or 8 meV in the second, and that gain is counted. One that runs out of steps may have up to 50 meV left. The size correction (after Kumagai and Oba) uses a static permittivity of 7.5 to 9.0 by axis.", "Only the nearest neighbours are listed, so longer bonds may be left out.", "The remaining notes are on the crystal's structure and ground state.", "The gap in r²SCAN is typically 20 to 30% too narrow, by our tests."], "caution": "Some of these results are doubtful; see the notes after them.", "structure": {"cell": {"a": 9.604, "b": 8.931, "c": 5.163, "beta": 100.84}, "sites": [["Mg", "4e", 0, 0.0926, 0.25], ["Mg", "4e", 0, 0.7305, 0.25], ["Ge", "8f", 0.1997, 0.4052, 0.29], ["O", "8f", 0.116, 0.0904, 0.6309], ["O", "8f", 0.1172, 0.2566, 0.1182], ["O", "8f", 0.1389, 0.4302, 0.5981]], "relaxed_in": "r²SCAN", "starting_structure": "a measured one from the Crystallography Open Database"}, "values": {"host_band_gap_eV": 4.59, "stable_charges": [1, 0, -1], "transition_levels": [{"charges": "+1/0", "above_valence_band_eV": 3.19, "below_conduction_band_eV": 1.4}, {"charges": "0/-1", "above_valence_band_eV": 3.58, "below_conduction_band_eV": 1.01}]}, "ground_state": {"method": "r²SCAN", "program": "our DFT code", "energy_above_hull_meV_per_atom": 0, "magnetic_order": "none"}, "notes_on_the_results": {"notes": ["VASP then ran HSE06 on three of the defect's structures and on the perfect cell, with the atoms held. Those are the states that were stable in r²SCAN or might become so, and the hybrid hasn't tested any other charge. The valence-band top is the perfect cell's highest level, moved by r²SCAN's step from its k-point to the true top, and the gap of 4.6 eV is HSE06's by our DFT code.", "As the Fermi level rises through the gap, the defect's charge goes from +1 to 0, then −1. (+1/0) lies 3.19 eV above the valence-band top and 1.40 eV below the conduction-band bottom. (0/−1) lies 3.58 eV above the valence-band top and 1.01 eV below the conduction-band bottom.", "Counting from the valence-band top, the study from r²SCAN's energies, in the same gap, has (+1/0) at 3.08 eV; (0/−1) at 3.57 eV.", "At a charge of +1, it has 4 O at 1.84 to 1.92 Å, where Ge had 4 O at 1.71 to 1.81 Å. At a charge of 0, with one unpaired electron and 86% of the atoms' spin on one Sb and three O, it has 4 O at 1.90 to 2.04 Å, where Ge had 4 O at 1.71 to 1.81 Å, and lies 0.3 Å off the site. At a charge of −1, it has 4 O at 1.92 to 2.12 Å, where Ge had 4 O at 1.71 to 1.81 Å, and lies 0.5 Å off the site.", "HSE06 often makes so wide a gap too narrow, by a few tenths of an eV or, in the widest, by over 2 eV, so levels may lie further from one edge or both than is given, and one just inside the true gap may be missed."]}, "run_times": {"this_property": ["Our DFT code, r²SCAN single point (20 atoms, 48 k-points): 9 s on 4 vCPUs (AMD EPYC).", "Our DFT code, HSE06 single point with band energies (20 atoms, 30 k-points, bands at 1 k-point): 48 s on 16 vCPUs (AMD EPYC).", "Our DFT code, r²SCAN single point with band energies (20 atoms, 90 k-points, bands at 4 k-points): 15 s on 4 vCPUs (AMD EPYC).", "Our DFT code, r²SCAN DFPT Γ-point phonons, permittivity and Born charges with their ground state (20 atoms, 48 k-points, further k-points of its own for the field's response): 42 s on 16 vCPUs (AMD EPYC).", "pydefect, finite-size charge corrections, 10 runs: 2 to 3 s each on 4 vCPUs, summing to 21 s.", "Its runs, timed or not, include those on the perfect crystal, and the semilocal search for the defect's structures."]}}